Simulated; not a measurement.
{"formula": "Mn2PdAu", "space_group": "Pmmm", "property": "relaxed structure and formation energy", "method": {"name": "r²SCAN", "program": "dft", "known_error": "On magnetic metals in our tests, it missed measured formation enthalpies by 0.08 eV per atom and volumes by 2% on average. Its competing phases and elements may have used any of our builds. Put on one zero, their energies agreed within 0.13 meV per atom in nine of ten, but about one magnetic run in fifty ended in another state."}, "notes": ["A learned potential took the relaxation's first steps, and DFT finished it. No distortion of lower symmetry was looked for, except any that an order of spins or orbitals brings, so the crystal may be unstable against one.", "The values with spin–orbit coupling rest on a further run, with no atom moved and the spins started along c. All the others leave it out.", "The hull is built from a list of measured and predicted phases of these elements, in the same method. Most of those were relaxed by a learned potential and then loosely by DFT, which in a few left the potential's cell as it was.", "In our tests the cohesive energies of 22 transition metals missed by 0.4 eV per atom on average, and a compound carries its elements' errors in proportion.", "The states at the Fermi level are averaged over about 0.1 eV.", "The formation energy is relative to antiferromagnetic δ-Mn (lower in r²SCAN than its usual form), fcc Pd (ferromagnetic in r²SCAN, unlike the real metal; the moments lower that metal by about 10 meV per Pd atom) and fcc Au.", "Our list of phases has no other structure of this formula, so none was compared.", "r²SCAN can give a metal moments that are too large, or that the real one lacks, and can choose the wrong order.", "r²SCAN's large moments on Mn made several metals' volumes over 5% too large in our tests."], "values": {"formation_energy_eV_per_atom": -0.415, "energy_above_hull_meV_per_atom": 29, "cohesive_energy_eV_per_atom": 3.91, "band_gap_eV": 0.0, "states_at_fermi_level_per_eV_per_atom": 0.33, "unenhanced_sommerfeld_coefficient_mJ_per_K2_per_mol_of_atoms": 0.78, "density_g_per_cm3": 10.94, "volume_Å3_per_atom": 15.69, "magnetic_order": "antiferromagnetic", "kind_of_order_is_decided_in_this_method": true, "net_moment_μB_per_formula_unit": 0.0, "formation_energy_with_spin_orbit_eV_per_atom": -0.423, "band_gap_with_spin_orbit_eV": 0.0, "states_at_fermi_level_with_spin_orbit_per_eV_per_atom": 0.34, "dimensions_of_bonding": 3, "is_polar": false, "nearest_neighbours_Å": {"Mn–Pd": 2.7, "Mn–Au": 2.78}, "neighbours": {"Mn": "4 Pd at 2.70 Å, 4 Au at 2.78 Å and 3 Mn (2 at 2.92 and 1 at 3.07 Å)", "Pd": "8 Mn at 2.70 Å, 2 Pd at 2.92 Å and 2 Au at 3.22 Å", "Au": "8 Mn at 2.78 Å, 2 Au at 2.92 Å and 2 Pd at 3.22 Å"}, "lowest_mixture_of_other_formulas": [{"formula": "MnAu", "space_group": "P4/mmm", "share_of_atoms": 0.5, "formation_energy_eV_per_atom": -0.345, "structure_is_from": "the Materials Project"}, {"formula": "MnPd", "space_group": "P4/mmm", "share_of_atoms": 0.5, "formation_energy_eV_per_atom": -0.544, "structure_is_from": "the Materials Project"}], "energy_above_that_mixture_meV_per_atom": 29}, "structure": {"cell": {"a": 2.92, "b": 3.339, "c": 6.438}, "sites": [["Mn", "2q", 0, 0, 0.2385], ["Pd", "1f", 0.5, 0.5, 0], ["Au", "1h", 0.5, 0.5, 0.5]], "relaxed_in": "r²SCAN", "before_relaxation": {"source": "a calculated one from the Alexandria database", "space_group": "P4/mmm", "cell": {"a": 3.212, "c": 6.184}, "sites": [["Mn", "2g", 0, 0, 0.2435], ["Pd", "1c", 0.5, 0.5, 0], ["Au", "1d", 0.5, 0.5, 0.5]]}}, "notes_on_the_results": {"notes": ["The crystal's relaxation began in space group P4/mmm with 4 atoms in the primitive cell, and didn't keep that symmetry."]}, "run_times": {"relaxation_and_ground_state": ["The learned potential PET-OMat, first guess at the structure, which DFT may not use (4 atoms): 9 s on 4 vCPUs (Intel Xeon).", "r²SCAN single point, 16 runs (spin-polarised): from 7 s (4 atoms, 486 k-points, light settings) to 20 s (8 atoms, 256 k-points, light settings) on 4 vCPUs (Intel Xeon), summing to 3.7 min.", "r²SCAN single point (8 atoms, 720 k-points, spin-polarised): 10 s on 16 vCPUs (AMD EPYC).", "r²SCAN relaxation (4 atoms, 576 k-points, spin-polarised, 6 steps): 29 s on 4 vCPUs (Intel Xeon).", "r²SCAN relaxation, 5 runs (spin-polarised): from 13 s (4 atoms, 3,150 k-points, 6 steps) to 25 s (8 atoms, 320 k-points, 11 steps) on 16 vCPUs, summing to 96 s.", "r²SCAN single point with band energies (8 atoms, 720 k-points, bands at 292 k-points, spin-polarised): 29 s on 16 vCPUs (Intel Xeon).", "r²SCAN single point with density of states (8 atoms, 225 k-points, 1,800-point k-mesh for the density of states, spin-polarised): 28 s on 16 vCPUs (Intel Xeon).", "r²SCAN+SOC single point with density of states (8 atoms, 225 k-points, 1,800-point k-mesh for the density of states): 47 s on 16 vCPUs (Intel Xeon).", "Together these used 73 vCPU-minutes."]}}